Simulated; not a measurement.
{"material": "WTeS on arsenene", "family": "stacked monolayers of unlike semiconductors", "design": {"first": "arsenene", "second": "WTeS"}, "what": "The band offsets of one monolayer on another. The barrier for an electron is the second sheet's conduction edge less the first's, and for a hole the first's valence edge less the second's. Where a sheet's two faces are of different elements, the one named last faces the other sheet. A polar sheet's free structure may be given either way up. No sheet's stability was tested. Structures are Cartesian, in Å.", "method": "Each free sheet is relaxed in r²SCAN+rVV10 within its structure type, after a rough relaxation in PBEsol. Its band edges against the vacuum are HSE06's, with r²SCAN's shift by spin–orbit coupling. A slightly strained common cell, relaxed in r²SCAN+rVV10, adds the dipole that joining makes. It stands for a twisted or incommensurate stack, on which the spacing and binding depend. The sheets' mixing of states and screening of each other are left out, as are excitons, and an alloy is one ordered cell. All is in VASP, without spin polarisation.", "check_against_measurements": {"summary": "No barrier for electrons was scored against a measurement in this family. Five between dichalcogenides of Mo, W or Pt were missed by 0.07 eV on average (Baranowski 2017, Li 2021, Catanzaro 2023, Zhao 2024, Zhang 2025). The one that was found for another sheet, from MoS₂ into BN, is converted from two measurements for holes that disagree (Xing 2020, Huberich 2026), and the calculation is 1.3 eV under their mean. The barrier for holes failed its check, mostly through doubtful measurements that it missed by up to 2.8 eV, as from WSe₂ into SnS₂ (Zribi 2019). It was 0.4 to 0.5 eV too small into BN from three dichalcogenides (Ulstrup 2019, Sushko 2020, Magorrian 2022), and 0.4 too large from MoSe₂ into PbI₂ (Xiao 2020). From WS₂ into GaS it is 0.97 eV, against 0.58 for stoichiometric GaS and 0.92 for a sulphur-poor film (Lu 2021). The least change below is a guess from those misses. No binding energy was checked.", "properties": {"barrier for electrons": {"bar": "unchecked", "least_change_taken_as_resolved": "0.6 eV"}}, "failed": {"barrier for holes": "an error in a change of 1.12 eV, against a bar of 0.35 and 1.07 for predicting no change, mostly through three doubtful measurements among nine"}}, "caution": "Some of these results are doubtful; see the notes after them.", "first": {"name": "arsenene", "formula": "As", "structure_type": "a buckled honeycomb", "edges_against_the_facing_vacuum_eV": {"r2SCAN": {"valence": -5.662, "conduction": -3.724}, "HSE06": {"valence": -5.839, "conduction": -3.596}, "HSE06_with_spin_orbit_shift": {"valence": -5.713, "conduction": -3.596}}, "edges_in_this_cell's_zone": ["Γ", "0.68 Å⁻¹ from Γ"], "gap_eV": 2.117, "least_direct_gap_eV": 2.726, "vacuum_rise_from_far_to_facing_side_eV": 0.0, "before_relaxing": {"symbols": ["As", "As"], "cell": [[3.5224, 0.0, 0.0], [-1.7612, 3.050488, 0.0], [0.0, 0.0, 15.236379]], "positions": [[0.0, 0.0, 7.0], [0.0, 2.033659, 8.236379]]}, "relaxed": {"symbols": ["As", "As"], "cell": [[3.564019, 0.0, 0.0], [-1.78201, 3.086531, 0.0], [0.0, 0.0, 15.377451]], "positions": [[0.0, 0.0, 7.0], [0.0, 2.057687, 8.377451]]}}, "second": {"name": "WTeS", "formula": "WTeS", "structure_type": "trigonal prisms, like MoS₂", "edges_against_the_facing_vacuum_eV": {"r2SCAN": {"valence": -5.868, "conduction": -4.512}, "HSE06": {"valence": -6.12, "conduction": -4.383}, "HSE06_with_spin_orbit_shift": {"valence": -6.078, "conduction": -4.428}}, "edges_in_this_cell's_zone": ["0.06 Å⁻¹ from Γ", "K"], "gap_eV": 1.649, "least_direct_gap_eV": 1.746, "vacuum_rise_from_far_to_facing_side_eV": 1.481, "before_relaxing": {"symbols": ["S", "W", "Te"], "cell": [[3.1702, 0.0, 0.0], [-1.5851, 2.745474, 0.0], [0.0, 0.0, 17.635568]], "positions": [[0.0, 1.830316, 7.0], [0.0, 0.0, 8.583144], [0.0, 1.830316, 10.635568]]}, "relaxed": {"symbols": ["S", "W", "Te"], "cell": [[3.349885, 0.0, 0.0], [-1.674943, 2.901086, 0.0], [0.0, 0.0, 17.371237]], "positions": [[-0.0, 1.934057, 7.0], [-0.0, 0.0, 8.476005], [-0.0, 1.934057, 10.371237]]}}, "alignment": "type II, with electrons in WTeS and holes in arsenene, 1.37 eV apart", "barriers_from_first_into_second_eV": {"electron": -0.742, "hole": 0.275}, "stack": {"principal_strains": [[-0.0108, -0.0108], [0.0112, 0.0112]], "spacing_A": 3.506, "rigid_binding_meV_per_A2": 14.68, "rise_of_second_sheet_by_the_dipole_eV": 0.09, "before_relaxing": {"symbols": ["As", "As", "As", "As", "As", "As", "As", "As", "As", "As", "As", "As", "As", "As", "As", "As", "As", "As", "As", "As", "As", "As", "As", "As", "S", "W", "Te", "S", "W", "Te", "S", "W", "Te", "S", "W", "Te", "S", "W", "Te", "S", "W", "Te", "S", "W", "Te", "S", "W", "Te", "S", "W", "Te", "S", "W", "Te", "S", "W", "Te", "S", "W", "Te", "S", "W", "Te"], "cell": [[12.212888, 0.0, 0.0], [-6.106442, 10.576672, 0.0], [0.0, 0.0, 22.141688]], "positions": [[-3.05322, 8.813893, 7.0], [-1.01774, 8.813893, 8.377451], [-3.053221, 5.288336, 7.0], [-1.01774, 5.288336, 8.377451], [1e-06, 7.051115, 7.0], [2.035482, 7.051114, 8.377451], [3.053223, 8.813893, 7.0], [5.088704, 8.813893, 8.377451], [1e-06, 3.525557, 7.0], [2.035482, 3.525557, 8.377451], [3.053223, 5.288336, 7.0], [5.088704, 5.288336, 8.377451], [6.106445, 7.051115, 7.0], [-4.070962, 7.051114, 8.377451], [0.0, 0.0, 7.0], [2.035481, -0.0, 8.377451], [3.053222, 1.762779, 7.0], [5.088703, 1.762778, 8.377451], [6.106445, 3.525557, 7.0], [8.141926, 3.525557, 8.377451], [6.106444, -0.0, 7.0], [8.141925, -0.0, 8.377451], [9.159666, 1.762779, 7.0], [-1.017741, 1.762778, 8.377451], [8.765076, 1.254787, 11.770451], [10.174256, 2.61077, 13.246456], [8.765076, 1.254787, 15.141688], [6.416445, 3.695558, 11.770451], [7.825624, 5.051541, 13.246456], [6.416445, 3.695558, 15.141688], [5.476991, 0.441197, 11.770451], [6.886171, 1.79718, 13.246456], [5.476991, 0.441197, 15.141688], [4.067813, 6.136328, 11.770451], [5.476992, 7.492311, 13.246456], [4.067813, 6.136328, 15.141688], [3.128359, 2.881968, 11.770451], [4.537539, 4.237951, 13.246456], [3.128359, 2.881968, 15.141688], [-3.917536, 10.204279, 11.770451], [3.598085, 0.98359, 13.246456], [-3.917536, 10.204279, 15.141688], [1.719181, 8.577099, 11.770451], [3.12836, 9.933082, 13.246456], [1.719181, 8.577099, 15.141688], [0.779727, 5.322738, 11.770451], [2.188907, 6.678721, 13.246456], [0.779727, 5.322738, 15.141688], [-0.159726, 2.068378, 11.770451], [1.249453, 3.424361, 13.246456], [-0.159726, 2.068378, 15.141688], [5.007266, 9.390689, 11.770451], [0.31, 0.17, 13.246456], [5.007266, 9.390689, 15.141688], [-1.568905, 7.763509, 11.770451], [-0.159725, 9.119492, 13.246456], [-1.568905, 7.763509, 15.141688], [9.70453, 4.509148, 11.770451], [-1.099178, 5.865131, 13.246456], [9.70453, 4.509148, 15.141688], [7.355898, 6.949918, 11.770451], [-3.44781, 8.305902, 13.246456], [7.355898, 6.949918, 15.141688]]}, "relaxed": {"symbols": ["As", "As", "As", "As", "As", "As", "As", "As", "As", "As", "As", "As", "As", "As", "As", "As", "As", "As", "As", "As", "As", "As", "As", "As", "S", "W", "Te", "S", "W", "Te", "S", "W", "Te", "S", "W", "Te", "S", "W", "Te", "S", "W", "Te", "S", "W", "Te", "S", "W", "Te", "S", "W", "Te", "S", "W", "Te", "S", "W", "Te", "S", "W", "Te", "S", "W", "Te"], "cell": [[12.212888, 0.0, 0.0], [-6.106442, 10.576672, 0.0], [0.0, 0.0, 22.242267]], "positions": [[-3.051122, 8.81477, 7.0], [-1.01605, 8.817777, 8.392195], [-3.052263, 5.28662, 7.003884], [-1.018014, 5.289, 8.394834], [0.000475, 7.051365, 7.004556], [2.036287, 7.049689, 8.394831], [3.051577, 8.812768, 7.002174], [5.089543, 8.809382, 8.385782], [-0.001595, 3.52611, 7.003032], [2.032446, 3.525951, 8.392791], [3.05378, 5.287868, 7.005592], [5.092085, 5.285804, 8.393123], [6.107883, 7.048251, 7.000107], [8.145948, 7.051932, 8.387871], [-0.001891, 7.8e-05, 7.000758], [2.034619, 0.003134, 8.384145], [3.054001, 1.765679, 7.000693], [5.088295, 1.76609, 8.393541], [6.107536, 3.525157, 7.001704], [8.141699, 3.524197, 8.394886], [6.106683, 0.001904, 7.003815], [8.141057, -0.001159, 8.393511], [9.156982, 1.762354, 7.001289], [11.189811, 1.761326, 8.389235], [8.767224, 1.2574, 11.894876], [10.175374, 2.611192, 13.360721], [8.764905, 1.254833, 15.240525], [6.414783, 3.695479, 11.892291], [7.825042, 5.050026, 13.359955], [6.416392, 3.695458, 15.240116], [5.478474, 0.437741, 11.895331], [6.886235, 1.797473, 13.358815], [5.477124, 0.441268, 15.240621], [4.063735, 6.1393, 11.89609], [5.475333, 7.493226, 13.362005], [4.067957, 6.136312, 15.240482], [3.131417, 2.880499, 11.896073], [4.537825, 4.238229, 13.359595], [3.128999, 2.881891, 15.24118], [-3.91645, 10.201682, 11.905888], [3.600165, 0.983763, 13.361217], [-3.917526, 10.204142, 15.242267], [1.718042, 8.579155, 11.8931], [3.127173, 9.934527, 13.360956], [1.718823, 8.577406, 15.240241], [0.780757, 5.322861, 11.894138], [2.188022, 6.679927, 13.360457], [0.779863, 5.322792, 15.24045], [-0.154731, 2.071018, 11.901292], [1.252219, 3.424903, 13.361581], [-0.159542, 2.068166, 15.241853], [5.006218, 9.395179, 11.904417], [0.309998, 0.170964, 13.362889], [5.007204, 9.390818, 15.242233], [-1.570333, 7.758637, 11.898093], [-0.160923, 9.118195, 13.360365], [-1.569129, 7.763071, 15.241318], [-2.507999, 4.509106, 11.893809], [-1.099399, 5.86352, 13.360726], [-2.508404, 4.508734, 15.240718], [7.35075, 6.949411, 11.902825], [-3.447948, 8.303897, 13.362725], [7.355923, 6.949691, 15.241795]]}}, "notes_on_the_results": {"warnings": ["One barrier is too near zero for this method to settle the type of alignment."]}, "run_times": ["r²SCAN+rVV10 relaxation of a free sheet in VASP, on 9×9 k-points (2 atoms): 162 s on 16 vCPUs (AMD EPYC).", "r²SCAN and HSE06 bands of a free sheet in VASP, on 18×18 k-points, 2 runs (2 to 3 atoms): 73 to 421 s each on 16 vCPUs (AMD EPYC).", "r²SCAN bands of a free sheet with spin–orbit coupling in VASP, on 36×36 k-points, 2 runs (2 to 3 atoms): 79 to 406 s each on 16 vCPUs (AMD EPYC, Intel Xeon).", "r²SCAN+rVV10 relaxation of a free sheet in VASP, on 10×10 k-points (3 atoms): 247 s on 16 vCPUs (Intel Xeon).", "r²SCAN+rVV10 search for the stack's spacing in VASP, on 2×2 k-points (63 atoms): 906 s on 60 vCPUs (AMD EPYC).", "r²SCAN+rVV10 relaxation of the stack in VASP, on 2×2 k-points (63 atoms): 1,262 s on 60 vCPUs (AMD EPYC).", "r²SCAN+rVV10 energy and dipole of the stack in VASP, on 2×2 k-points (63 atoms): 505 s on 60 vCPUs (AMD EPYC).", "r²SCAN+rVV10 energy and dipole of the stack's lower sheet in VASP, on 2×2 k-points (24 atoms): 323 s on 60 vCPUs (AMD EPYC).", "r²SCAN+rVV10 energy and dipole of the stack's upper sheet in VASP, on 2×2 k-points (39 atoms): 422 s on 60 vCPUs (AMD EPYC)."]}